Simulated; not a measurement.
{"formula": "InTi4N2S", "space_group": "P-6m2", "property": "relaxed structure and formation energy", "method": {"name": "r²SCAN", "program": "dft", "known_error": "On compounds other than oxides and halides in our tests, it missed measured formation enthalpies by 0.06 eV per atom and volumes by 1.6% on average. Its competing phases and elements may have used any of our builds. Put on one zero, their energies agreed within 0.13 meV per atom in nine of ten, but about one magnetic run in fifty ended in another state."}, "notes": ["A learned potential took the relaxation's first steps, and DFT finished it. No distortion of lower symmetry was looked for, except any that an order of spins or orbitals brings, so the crystal may be unstable against one.", "The hull is built from a list of measured and predicted phases of these elements, in the same method. Most of those were relaxed by a learned potential and then loosely by DFT, which in a few left the potential's cell as it was.", "In our tests the cohesive energies of 22 transition metals missed by 0.4 eV per atom on average, and a compound carries its elements' errors in proportion.", "The states at the Fermi level are averaged over about 0.1 eV.", "A label such as Ti1 counts that element's sites, in the structure's order.", "Our list of phases has no other structure of this formula, so none was compared."], "structure": {"cell": {"a": 3.133, "c": 12.464}, "sites": [["In", "1a", 0, 0, 0], ["Ti", "2g", 0, 0, 0.3649], ["Ti", "2h", "1/3", "2/3", 0.1912], ["N", "2i", "2/3", "1/3", 0.274], ["S", "1d", "1/3", "2/3", 0.5]], "relaxed_in": "r²SCAN", "before_relaxation": {"source": "a calculated one from the Open Quantum Materials Database", "space_group": "P-6m2", "cell": {"a": 3.136, "c": 12.499}, "sites": [["In", "1a", 0, 0, 0], ["Ti", "2g", 0, 0, 0.3649], ["Ti", "2h", "1/3", "2/3", 0.1908], ["N", "2i", "2/3", "1/3", 0.2734], ["S", "1d", "1/3", "2/3", 0.5]]}}, "values": {"formation_energy_eV_per_atom": -1.486, "energy_above_hull_meV_per_atom": 25, "cohesive_energy_eV_per_atom": 5.69, "band_gap_eV": 0.0, "states_at_fermi_level_per_eV_per_atom": 0.52, "unenhanced_sommerfeld_coefficient_mJ_per_K2_per_mol_of_atoms": 1.23, "density_g_per_cm3": 5.74, "volume_Å3_per_atom": 13.25, "magnetic_order": "none", "dimensions_of_bonding": 3, "is_polar": false, "nearest_neighbours_Å": {"Ti–N": 2.08, "Ti–S": 2.47, "In–Ti": 2.99}, "neighbours": {"In": "6 Ti at 2.99 Å and 6 In at 3.13 Å [anticuboctahedron]", "Ti1": "3 N at 2.13 Å, 3 S at 2.47 Å and 10 Ti (3 at 2.82, 6 at 3.13 and 1 at 3.37 Å) [TiN₃S₃ octahedron, angles 79 to 94°]", "Ti2": "3 N at 2.08 Å, 9 Ti (3 at 2.82 and 6 at 3.13 Å) and 3 In at 2.99 Å", "N": "6 Ti (3 at 2.08 and 3 at 2.13 Å)", "S": "6 Ti at 2.47 Å"}, "lowest_mixture_of_other_formulas": [{"formula": "InTi4N3", "space_group": "P6_3/mmc", "share_of_atoms": 0.5, "formation_energy_eV_per_atom": -1.591, "structure_is_by_analogy": true}, {"formula": "TiS", "space_group": "P-6m2", "share_of_atoms": 0.25, "formation_energy_eV_per_atom": -1.651, "structure_is_from": "the Materials Project"}, {"formula": "Ti2InN", "space_group": "P6_3/mmc", "share_of_atoms": 0.25, "formation_energy_eV_per_atom": -1.21, "structure_is_from": "the Materials Project"}], "energy_above_that_mixture_meV_per_atom": 25}, "notes_on_the_results": {"notes": ["Through its 3 N and 3 S, Ti1 shares a face with 1 Ti, edges with 9 Ti, and corners with 9 Ti (Ti–N/S–Ti 137 to 178°). Through its 3 N, Ti2 shares edges with 3 Ti, and corners with 9 Ti (Ti–N–Ti 98 to 178°). That count leaves out In.", "The formation energy is relative to tetragonal In, ω-Ti (lower in r²SCAN than its usual form), N₂ molecules and orthorhombic S₈.", "No lower state came from starting with parallel or opposed spins."]}, "run_times": {"relaxation_and_ground_state": ["The learned potential PET-MAD, first guess at the structure, which DFT may not use (8 atoms): 11 s on 4 vCPUs (AMD EPYC).", "r²SCAN single point (8 atoms, 98 k-points, spin-polarised): 25 s on 4 vCPUs (AMD EPYC).", "r²SCAN relaxation (8 atoms, 432 k-points, 8 steps): 18 s on 4 vCPUs (AMD EPYC).", "r²SCAN single point, 10 runs (8 atoms): from 6 s (363 k-points, light settings) to 14 s (1,024 k-points) on 4 vCPUs (AMD EPYC), summing to 99 s.", "r²SCAN single point, 2 runs (16 atoms, spin-polarised, light settings): 11 s (216 k-points) and 18 s (288 k-points) on 16 vCPUs (AMD EPYC).", "r²SCAN single point with band energies (8 atoms, 676 k-points, bands at 204 k-points): 18 s on 4 vCPUs (AMD EPYC).", "Together these used 19 vCPU-minutes."]}}